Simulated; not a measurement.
{"formula": "CuAlGeS4", "space_group": "I-4", "property": "surface energy and band edges", "of": {"face": "(0 0 1)", "terminations": ["Ge, with 2 S at 1.22 Å beneath it as cut", "2 S, with CuAl at 1.29 Å beneath it as cut"]}, "method": {"name": "r²SCAN on a slab, with HSE06 for the band edges that are marked so", "program": "dft", "known_error": "In our tests on ten faces, ionisation energies were on average 0.4 eV off in HSE06 and 0.8 in r²SCAN, and up to 1.1 and 1.7 too low (MgO), and seven faces' affinities 0.3 and 0.4 eV off on average, and up to 0.9 and 1.2; the surface energy is untested."}, "notes": ["The band edges are the crystal's own, and leave out the face's states in the gap, which either side may hold.", "The cut breaks 7.0 Ge–S (2.23 Å) bonds per nm², for the two new faces together.", "The slab's two sides differ, so its energy and stress are their means, and any pair of numbers is in the order of the terminations.", "The slab is bare and stoichiometric. A learned potential (PET-OMat) chose its cut and starting positions, from which r²SCAN relaxed it, with its middle held. A reconstruction may have been missed.", "The remaining notes are on the crystal's structure and ground state.", "r²SCAN puts Cu's and Ag's filled d levels too high, so such a compound's gap is typically 0.6 to 1.1 eV too narrow, and can close."], "caution": "Some of these results are doubtful; see the notes after them.", "values": {"mean_surface_energy_J_per_m2": 0.73, "ionisation_energy_eV": [5.38, 6.08], "electron_affinity_eV": [3.32, 4.02], "ionisation_energy_hse06_eV": [5.84, 6.67], "electron_affinity_hse06_eV": [2.87, 3.7], "filled_surface_states_above_valence_top_eV": 0.34, "empty_surface_states_below_conduction_bottom_eV": 0.58, "mean_tensile_surface_stress_averaged_over_directions_N_per_m": 1.1, "outer_atoms_move_out_from_slab_middle_A": [{"Ge": -0.3}, {"S": -0.03}]}, "structure": {"cell": {"a": 5.338, "c": 10.031}, "sites": [["Cu", "2a", 0, 0, 0], ["Al", "2b", 0, 0, 0.5], ["Ge", "2c", 0, 0.5, 0.25], ["S", "8g", 0.2452, 0.2498, 0.3719]], "relaxed_in": "r²SCAN", "starting_structure": "a calculated one, made by putting other elements into a structure from the Materials Project or the Crystallography Open Database and relaxing it with the learned potential PET-OMat", "slab": {"atoms": 28, "thickness_A": 20.1, "surface_cell": {"a": 5.34, "b": 5.34, "gamma": 90.0}}}, "ground_state": {"method": "r²SCAN", "program": "dft", "energy_above_hull_meV_per_atom": 0, "magnetic_order": "none"}, "notes_on_the_results": {"notes": ["Relaxing forms new S–S bonds of 2.18 Å.", "It moves Ge atoms by up to 1.1 Å, so the values are of a face that has rearranged, and may no longer end as it was cut.", "Another cut of this face gives 0.69 J/m², as the mean of its two sides."]}, "run_times": {"this_property": ["The learned potential PET-OMat, first guess at the structure, which DFT may not use (7 atoms): 11 s on 4 vCPUs (AMD EPYC).", "The learned potential PET-OMat, screening and relaxations of candidate slabs, 5 runs (at most 128 atoms): from 42 s (1 face) to 5.0 min (13 faces) on 16 vCPUs, summing to 9.0 min.", "r²SCAN single point, 23 runs: from 14 s (28 atoms, 16 k-points, cell with vacuum) to 2.9 min (56 atoms, 66 k-points, cell with vacuum) on 16 vCPUs (AMD EPYC), summing to 18 min.", "r²SCAN single point, 9 runs: from 9 s (7 atoms, 80 k-points) to 39 s (28 atoms, 16 k-points, cell with vacuum) on 4 vCPUs (AMD EPYC), summing to 2.6 min.", "r²SCAN relaxation in a fixed cell, 6 runs (cell with vacuum): from 13 s (28 atoms, 9 k-points, 5 steps) to 68 s (84 atoms, 6 k-points, 5 steps) on 16 vCPUs (AMD EPYC), summing to 3.5 min.", "r²SCAN single point with band energies, 3 runs (cell with vacuum): from 44 s (28 atoms, 16 k-points, bands at 38 k-points) to 1.7 min (84 atoms, 6 k-points, bands at 14 k-points) on 16 vCPUs (AMD EPYC), summing to 3.5 min.", "r²SCAN single point with band energies, 2 runs (7 atoms, bands at 1 k-point): 7 s (75 k-points) and 7 s (4×4×4 k-mesh) on 4 vCPUs (AMD EPYC).", "HSE06 single point with band energies (7 atoms, 75 k-points, bands at 5 k-points): 15 s on 16 vCPUs (AMD EPYC).", "HSE06 single point, 3 runs (cell with vacuum): from 34 s (21 atoms, 9 k-points) to 97 s (56 atoms, 4 k-points) on 16 vCPUs (AMD EPYC), summing to 3.7 min.", "Together these used 10 vCPU-hours.", "These runs were for 7 cuts of its faces together."]}}